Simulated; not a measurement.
{"formula": "AgAlSe2", "space_group": "R-3m", "property": "Bader charges", "method": {"name": "r²SCAN, with Bader's analysis of the density", "program": "our DFT code", "known_error": "In our tests on over 100 crystals, our DFT code's and VASP's mean charges of an element differed by 0.01 e in the median, and by about 0.3 e at most, in perchlorates, where our DFT code's match a calculation with all the electrons."}, "notes": ["A Bader charge is not an oxidation state: in a salt it's usually smaller, and in an alloy it also counts how the atoms share the space.", "Our own script averages the atoms' charges, and gives any maximum of the density on a bond between two like atoms of a non-metal or metalloid to those atoms.", "The remaining notes are on the crystal's structure and ground state.", "r²SCAN puts Cu's and Ag's filled d levels too high, so such a compound's gap is typically 0.6 to 1.1 eV too narrow, and can close."], "values": {"mean_charges_e": {"Ag": 0.28, "Al": 2.25, "Se": -1.26}, "mean_basin_volumes_Å3": {"Ag": 27.7, "Al": 5.4, "Se": 29.8}}, "structure": {"cell": {"a": 3.737, "c": 22.996}, "sites": [["Ag", "3a", 0, 0, 0], ["Al", "3b", 0, 0, 0.5], ["Se", "6c", 0, 0, 0.1075]], "relaxed_in": "r²SCAN", "starting_structure": "a calculated one from the Alexandria database"}, "ground_state": {"method": "r²SCAN", "program": "our DFT code", "energy_above_hull_meV_per_atom": 104, "magnetic_order": "none"}, "notes_on_the_results": {"notes": ["The remaining notes are on the crystal's structure and ground state.", "The crystal lies 104 meV per atom above another structure of this formula, a measured one (COD 1509160) in space group I-42d."]}, "run_times": {"this_property": ["Our DFT code, r²SCAN single point with Bader charges (4 atoms, 400 k-points): 7 s on 4 vCPUs (AMD EPYC)."]}}